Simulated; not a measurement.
{"formula": "SrTiO3", "space_group": "Pm-3m", "property": "point defect", "of": {"defect": "Fe on Sr's site"}, "method": {"name": "r²SCAN supercell at one k-point, searched from several starting structures in PBEsol, relaxed in VASP, given its energies by single points in our DFT code, corrected for its size, and set against HSE06's band edges, with VASP's changes of energy in a larger supercell of 130 atoms", "program": "VASP 6.6.1 for the supercells' structures, with our DFT code for their energies, our DFT code for the band edges and the permittivity, and pydefect 0.10.1 for the correction", "known_error": "Twenty-nine levels of Ti to Cu, nearly all in tetrahedral semiconductors, were 0.2 eV from measured ones on average, but both in gaps of over 3.5 eV were 0.8 too high; formation energies were 0.5 eV off for Schottky and Frenkel pairs, nearly all in halides, and a like calculation of neutral oxygen vacancies was 0.8 eV off; those tests had no larger supercell. This method failed a later check on 3d metals on a host atom's site, though it would have passed without the cases in Ge. It missed 8 of 35 measured levels, and we allowed at most a fifth. With each missed one put at a band edge, it was off by 19% of the gap on average, and a guess of mid-gap by 23%. That leaves out 10 more, which it hadn't been run for. Of the 19 in hosts other than Ge it missed 1, and was off by 10%, against that guess's 24%. All those tests but the oxygen vacancies' had VASP's energies for the supercells, and not our DFT code's. The cells weren't relaxed again in our DFT code, which would usually change the energies only slightly. A capture's relaxation and emission peak are more sensitive to that."}, "notes": ["Charges from +2 to −2 were calculated, in a supercell of 60 atoms whose images lie 9.6 Å apart. There, at one mean-value k-point, away from Γ, VASP relaxed 30 defect structures with PBEsol, and then, with r²SCAN, the best at each charge that the defect held. A relaxation stops, often at its first step in the second functional, once it is predicted to gain under 4 meV more in the first or 8 meV in the second, and that gain is counted. One that runs out of steps may have up to 50 meV left. The size correction (after Kumagai and Oba) uses a static permittivity taken as over 200. In our DFT code's perturbation theory with r²SCAN a polar vibration is imaginary, at 87i cm⁻¹, so the crystal has no static permittivity of its own, and that vibration is taken as real and very soft.", "Where Fe has a partly filled d or f shell, its levels are less sure, since r²SCAN misplaces such a shell.", "The remaining notes are on the crystal's structure and ground state.", "The gap in r²SCAN is typically 20 to 30% too narrow, by our tests."], "caution": "Some of these results are doubtful; see the notes after them.", "structure": {"cell": {"a": 3.907}, "sites": [["Sr", "1a", 0, 0, 0], ["Ti", "1b", 0.5, 0.5, 0.5], ["O", "3c", 0, 0.5, 0.5]], "relaxed_in": "r²SCAN", "starting_structure": "a measured one from the Crystallography Open Database"}, "values": {"host_band_gap_eV": 3.34, "stable_charges": [2, 1, 0, -1], "transition_levels": [{"charges": "+2/+1", "above_valence_band_eV": 1.33, "below_conduction_band_eV": 2.01}, {"charges": "+1/0", "above_valence_band_eV": 2.38, "below_conduction_band_eV": 0.96}, {"charges": "0/-1", "above_valence_band_eV": 3.21, "below_conduction_band_eV": 0.13}], "formation_energy_with_fermi_level_at_valence_band_top_eV": {"+2": -2.27, "+1": -0.94, "0": 1.44, "-1": 4.65}, "formation_energy_with_fermi_level_in_mid_gap_eV": 0.73, "growth_for_these_energies": {"favours_the_defect": "most", "chemical_potentials_from_elements_at_0_K_eV": {"Fe": 0.0, "Sr": -4.42}, "in_equilibrium_with": ["elemental Fe", "solid Fe₃O₄ from the Materials Project", "solid TiO₂ from the Materials Project"]}, "unpaired_electrons": {"+2": 4, "+1": 5, "0": 4, "-1": 3}, "capture_of_a_carrier": {"charge_before": 2, "captures": "electron", "zero_phonon_line_eV": 2.01, "relaxation_energy_eV": null, "mean_phonon_energy_meV": null, "huang_rhys_factor": null, "classical_barrier_to_nonradiative_capture_eV": null, "emission_peak_if_radiative_eV": null, "emission_width_at_300_K_eV": null}}, "measured": ["Measured on SrTiO3 (phase not stated): defect level above the valence band 0.6 eV (for Fe, 973 K, acceptor, approximate)."], "ground_state": {"method": "r²SCAN", "program": "our DFT code", "energy_above_hull_meV_per_atom": 0, "magnetic_order": "none"}, "notes_on_the_results": {"notes": ["The perfect crystal gains by a distortion that a defect or a carrier set off in another calculation, so it is probably unstable at 0 K, and these numbers are for the undistorted form.", "Aligned by the mean electrostatic potential, HSE06's valence-band top lies 0.70 eV below r²SCAN's, and its conduction-band bottom 0.40 eV above r²SCAN's, whose gap is 2.24 eV with the supercell's settings. Unless it is said below, a deep level stays put while those edges move, so its depth changes by that edge's shift.", "The formation energies and levels are from single points in our DFT code with r²SCAN, at the same k-point, on the structures that VASP relaxed: the perfect cell's and the defect's at charges of +2, +1, 0, −1 and −2. The elements' energies are our DFT code's too, as the chemical potentials are. The structures, the spins, the orbitals that decide which states count, the changes in the larger supercell and the relaxation that follows a capture are VASP's. So are r²SCAN's own gap and band edges above.", "With r²SCAN, VASP also relaxed the states that are stable or nearly so in a larger supercell, of 130 atoms whose images lie 12.4 Å apart, and corrected them likewise. That changed their energies by −0.18 eV at +2, −0.12 eV at +1, −0.11 eV at 0 and −0.13 eV at −1. The results include those changes, while the structures, the relaxation that follows a capture and any other state's energy are the first cell's. Counting from the valence-band top, the first cell alone gave (+2/+1) at 1.27 eV; (+1/0) at 2.37 eV; (0/−1) at 3.23 eV. A still larger cell might move the formation energy by up to as much again, either way.", "At a charge of 0, with four unpaired electrons and 91% of the atoms' spin on one Fe, it has 5 O at 2.07 to 2.13 Å, where Sr had 12 O at 2.76 Å (of which 7 O are now 3.14 to 3.62 Å away), and lies 1.0 Å off the site. At a charge of −1, with three unpaired electrons and 81% of the atoms' spin on one Fe, it has 5 O at 2.07 to 2.20 Å, where Sr had 12 O at 2.76 Å (of which 7 O are now 3.14 to 3.64 Å away), and lies 1.0 Å off the site. At a charge of +1, with five unpaired electrons and 84% of the atoms' spin on one Fe, it has 5 O at 1.97 to 2.05 Å, where Sr had 12 O at 2.76 Å (of which 7 O are now 3.16 to 3.68 Å away), and lies 1.0 Å off the site. At a charge of +2, with four unpaired electrons and 87% of the atoms' spin on one Fe, it has 5 O at 1.88 to 1.99 Å, where Sr had 12 O at 2.76 Å (of which 7 O are now 3.24 to 3.76 Å away), and lies 1.1 Å off the site.", "At a charge of +2 the defect can capture an electron from the conduction-band bottom, which frees 2.01 eV. The energy that the atoms then give to phonons is too sensitive to the small forces that were left on the initial structure, so it isn't given, and nor is what follows from it. Any error in HSE06's gap passes into these energies. Transitions within Fe's own d or f shells weren't calculated.", "With the Fermi level at the valence-band top, the formation energy is 9.70 eV at a charge of −2. By these runs that charge is never stable, and in a larger cell the defect may not keep it.", "O₂ is taken as no richer than at 1000 K and 1 bar, and all else is at 0 K. With the Fermi level less than 1.13 eV above the valence-band top its energy is below zero, so it would form until it had pushed the Fermi level back.", "The level (0/−1) lies inside r²SCAN's own conduction band, and would leave the gap if it moved with that edge to HSE06's. An electron that might trap itself beside it wasn't sought. Only the nearest neighbours are listed, so longer bonds may be left out. In such a compound of Ti, HSE06's gap may be too wide as well as too narrow, and the levels' depths err with it. The edges' error also passes into the formation energies of charged states, and of those with a shallow or localised carrier.", "The functionals r²SCAN, HSE06 and DD-RSH-CAM agree that this defect can turn positive (a donor level), but not on whether it can also turn negative (an acceptor level): in r²SCAN and DD-RSH-CAM it is stable at a charge of +2, +1, 0 and −1; in HSE06 at +2, +1 and 0. A level counts here however deep it is, and needn't dope the crystal. Further charges may be stable in HSE06 and DD-RSH-CAM. Of the levels that can be compared, (+2/+1) differs most: r²SCAN, HSE06 and DD-RSH-CAM put it 40%, 19% and 17% of the way up their gaps, and differ by 23% of the gap. These results aren't independent: each hybrid starts from r²SCAN's structures and spins and tries no other charge, and r²SCAN takes HSE06's band edges. The programs differ too, since r²SCAN's energies are our DFT code's and a hybrid's are VASP's, which can account for part of any disagreement. In r²SCAN, the two programs put this defect's levels up to 0.11 eV apart, or 3.4% of the gap."]}, "run_times": {"this_property": ["Our DFT code, r²SCAN single point, 7 runs: from 6 s (5 atoms, 128 k-points) to 61 s (60 atoms, 1 k-point, spin-polarised) on 4 vCPUs (Intel Xeon), summing to 4.3 min.", "Our DFT code, HSE06 single point (5 atoms, 128 k-points): 5 s on 16 vCPUs (AMD EPYC).", "Our DFT code, r²SCAN single point with band energies (5 atoms, 500 k-points, bands at 4 k-points): 4 s on 4 vCPUs (AMD EPYC).", "Our DFT code, r²SCAN DFPT Γ-point phonons, permittivity and Born charges with their ground state (5 atoms, 256 k-points, further k-points of its own for the field's response): 16 s on 4 vCPUs (Intel Xeon 6975P-C).", "pydefect, finite-size charge corrections, 35 runs: 2 to 4 s each on 4 vCPUs, summing to 80 s.", "Its runs, timed or not, include those on the perfect crystal, and any on an element, but not those behind its hull of competing phases."]}}